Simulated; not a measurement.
{"formula": "C16H38I2N4O2", "space_group": "P-1", "property": "refractive index and optical absorption", "method": {"name": "r²SCAN+rVV10 by independent particles, moved to HSE06's gap, without excitons, local fields, phonons or spin–orbit coupling", "program": "dft", "known_error": "In our tests on three crystals of molecules or rare-gas atoms the refractive index was 6 to 9% too high, partly because their relaxed cells are denser than the measured ones."}, "notes": ["If p, d or f levels of I form a band edge, spin–orbit coupling mixes them, which can brighten a weak or forbidden transition, though not one that parity forbids, and can shrink the spread between polarisations.", "The onsets rest on HSE06's gap, which is too narrow in such crystals, and leave out excitons, which lower a real edge and so take back much of that error, or reverse it. In our two tests, that gap lay 0.3 and 0.4 eV above the measured edge of absorption.", "Coordinates of k are in the reciprocal axes of the conventional cell.", "The remaining notes are on the crystal's structure and ground state.", "In a crystal of molecules, the gap in r²SCAN+rVV10 was typically 35 to 45% narrower than by G₀W₀ in our tests.", "With spin–orbit coupling a gap in r²SCAN+rVV10 is usually too narrow, so it needn't be nearer the real one than the gap without."], "caution": "Some of these results are doubtful; see the notes after them.", "structure": {"cell": {"a": 8.445, "b": 8.52, "c": 8.604, "alpha": 76, "beta": 65.67, "gamma": 74.51}, "sites": [["C", "2i", 0.044, 0.3291, 0.2088], ["C", "2i", 0.1248, 0.6881, 0.6374], ["C", "2i", 0.218, 0.2812, 0.2389], ["C", "2i", 0.2211, 0.3866, 0.3573], ["C", "2i", 0.2501, 0.972, 0.2403], ["C", "2i", 0.2778, 0.8065, 0.3498], ["C", "2i", 0.2864, 0.5834, 0.6662], ["C", "2i", 0.3722, 0.2972, 0.0669], ["H", "2i", 0.0244, 0.768, 0.1361], ["H", "2i", 0.035, 0.4577, 0.1464], ["H", "2i", 0.0491, 0.2603, 0.1135], ["H", "2i", 0.1286, 0.9921, 0.2162], ["H", "2i", 0.1217, 0.3665, 0.4868], ["H", "2i", 0.1195, 0.1076, 0.4424], ["H", "2i", 0.1872, 0.8027, 0.9786], ["H", "2i", 0.1956, 0.5154, 0.3013], ["H", "2i", 0.2759, 0.5899, 0.7955], ["H", "2i", 0.2898, 0.4543, 0.6638], ["H", "2i", 0.3069, 0.7127, 0.2696], ["H", "2i", 0.3425, 0.0797, 0.3689], ["H", "2i", 0.3613, 0.9794, 0.1176], ["H", "2i", 0.3511, 0.3572, 0.3672], ["H", "2i", 0.3641, 0.2366, 0.9727], ["H", "2i", 0.3941, 0.7949, 0.381], ["H", "2i", 0.3668, 0.4282, 0.0162], ["H", "2i", 0.4091, 0.6188, 0.5715], ["H", "2i", 0.4984, 0.2467, 0.0835], ["O", "2i", 0.1442, 0.7148, 0.072], ["N", "2i", 0.1183, 0.7867, 0.5013], ["N", "2i", 0.2356, 0.1053, 0.3321], ["I", "2i", 0.2809, 0.045, 0.745]], "relaxed_in": "r²SCAN+rVV10", "starting_structure": "a measured one from the Crystallography Open Database"}, "values": {"refractive_index_at_long_wavelengths": 1.68, "electronic_permittivity": 2.84, "refractive_index_at_589_nm": 1.71, "refractive_index_at_589_nm_by_polarisation": {"at 34° from b": 1.66, "at 38° from a": 1.71, "at 44° from c": 1.75}, "birefringence_at_long_wavelengths": 0.088, "birefringence_at_589_nm": 0.095, "abbe_number": 41, "onset_of_direct_absorption_at_1_per_μm_eV": 4.84, "onset_above_band_gap_eV": 0.03, "onset_of_direct_absorption_at_10_per_μm_eV": 6.35, "direct_absorption_at_589_nm_per_μm": 0, "efficiency_of_an_ideal_solar_cell_0.5_μm_thick_by_direct_absorption_percent": 0.0}, "ground_state": {"method": "r²SCAN+rVV10", "program": "dft", "energy_above_hull_meV_per_atom": 91, "magnetic_order": "none"}, "notes_on_the_results": {"notes": ["Every transition is moved up by 0.86 eV, which makes the least direct gap 4.83 eV, as in HSE06. That is also its band gap, to within 0.02 eV.", "The transition across r²SCAN+rVV10's least direct gap, at the zone-boundary point k = (0.5, 0.5, 0.5), is forbidden or nearly so: its Kane energy 2|p|²/m is under 0.01 eV. The first transition at that point whose mean Kane energy is 1 eV or more lies 1.60 eV higher.", "Some polarisation reaches 1 per μm at 4.83 eV, and at 5.14 eV all of them do, a spread of 0.31 eV. The first polarisation lies at 34° from c and the last at 16° from a, 87° apart.", "Up to 12 eV, the mean ε₂, smoothed by 0.1 eV, has peaks of 0.35 at 5.3 eV, 2.8 at 7.1 eV and 2.6 at 7.8 eV.", "Spin–orbit coupling, which is left out, narrows the least direct gap by 0.20 eV, and may move the onsets by as much."]}, "run_times": {"this_property": ["HSE06 single point with band energies (62 atoms, 12 k-points, bands at 7 k-points): 26 s on 16 vCPUs (AMD EPYC).", "r²SCAN+rVV10 single point with independent-particle optics (62 atoms, 36 k-points, 223 bands, k·p interpolation between the k-points): 32 s on 16 vCPUs (AMD EPYC).", "r²SCAN+rVV10 single point with independent-particle optics (62 atoms, 36 k-points, 1 k-point for the optics, 90 empty bands): 21 s on 16 vCPUs (AMD EPYC).", "Together these used 21 vCPU-minutes."]}}